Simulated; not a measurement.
{"formula": "Y5Co2Pt", "space_group": "I4/mcm", "property": "relaxed structure and formation energy", "method": {"name": "r²SCAN", "program": "dft", "known_error": "On magnetic metals in our tests, it missed measured formation enthalpies by 0.08 eV per atom and volumes by 2% on average. Its competing phases and elements may have used any of our builds. Put on one zero, their energies agreed within 0.13 meV per atom in nine of ten, but about one magnetic run in fifty ended in another state."}, "notes": ["A learned potential took the relaxation's first steps, and DFT finished it. No distortion of lower symmetry was looked for, except any that an order of spins or orbitals brings, so the crystal may be unstable against one.", "The values with spin–orbit coupling rest on a further run, with no atom moved and the spins started along c. All the others leave it out.", "The hull is built from a list of measured and predicted phases of these elements, in the same method. Most of those were relaxed by a learned potential and then loosely by DFT, which in a few left the potential's cell as it was.", "In our tests the cohesive energies of 22 transition metals missed by 0.4 eV per atom on average, and a compound carries its elements' errors in proportion.", "The states at the Fermi level are averaged over about 0.1 eV.", "A label such as Y1 counts that element's sites, in the structure's order.", "The formation energy is relative to hcp Y (ferromagnetic in r²SCAN, unlike the real metal; the moments lower that metal by about 40 meV per Y atom), ferromagnetic fcc Co (lower in r²SCAN than its usual form) and fcc Pt.", "Our list of phases has no other structure of this formula, so none was compared.", "r²SCAN puts the magnetic metals Cr, Fe and Co too low in energy beside many of their compounds, so one that has been made can seem unstable, most of all where that element is among its competing phases. In our tests, the formation energies of CoSb, Co₂P, Zr₂Co, HfCo₂, FeGe, FeSi and Cr₃Si lay about 0.1 to 0.2 eV per atom above measured ones, but those of Pt's alloys with Cr or Fe (CrPt₃, FePt, FePt₃ and Fe₃Pt) lay about as far below.", "r²SCAN can give a metal moments that are too large, or that the real one lacks, and can choose the wrong order."], "caution": "Some of these results are doubtful; see the notes after them.", "structure": {"cell": {"a": 7.138, "c": 14.584}, "sites": [["Y", "4c", 0, 0, 0], ["Y", "16l", 0.1773, 0.6773, 0.1424], ["Co", "8h", 0.3919, 0.8919, 0], ["Pt", "4a", 0, 0, 0.25]], "relaxed_in": "r²SCAN", "before_relaxation": {"source": "a calculated one from the Alexandria database", "space_group": "I4/mcm", "cell": {"a": 7.183, "c": 14.333}, "sites": [["Y", "4c", 0, 0, 0], ["Y", "16l", 0.1766, 0.6766, 0.1409], ["Co", "8h", 0.389, 0.889, 0], ["Pt", "4a", 0, 0, 0.25]]}}, "values": {"formation_energy_eV_per_atom": -0.397, "energy_above_hull_meV_per_atom": 40, "cohesive_energy_eV_per_atom": 4.86, "band_gap_eV": 0.0, "states_at_fermi_level_per_eV_per_atom": 0.8, "unenhanced_sommerfeld_coefficient_mJ_per_K2_per_mol_of_atoms": 1.9, "density_g_per_cm3": 6.77, "volume_Å3_per_atom": 23.22, "magnetic_order": "antiferromagnetic", "kind_of_order_is_decided_in_this_method": true, "net_moment_μB_per_formula_unit": 0.0, "formation_energy_with_spin_orbit_eV_per_atom": -0.396, "band_gap_with_spin_orbit_eV": 0.0, "states_at_fermi_level_with_spin_orbit_per_eV_per_atom": 0.81, "dimensions_of_bonding": 3, "is_polar": false, "nearest_neighbours_Å": {"Co–Co": 2.18, "Y–Co": 2.9, "Y–Pt": 3.06}, "neighbours": {"Y1": "4 Co at 2.90 Å, 8 Y at 3.35 Å and 2 Pt at 3.65 Å", "Y2": "3 Co (2 at 2.95 and 1 at 3.00 Å), 2 Pt at 3.06 Å and 8 Y at 3.35 to 3.72 Å", "Co": "1 Co at 2.18 Å and 8 Y (2 at 2.90, 4 at 2.95 and 2 at 3.00 Å)", "Pt": "10 Y (8 at 3.06 and 2 at 3.65 Å)"}, "lowest_mixture_of_other_formulas": [{"formula": "YCo", "space_group": "R-3m", "share_of_atoms": 0.5, "formation_energy_eV_per_atom": -0.116, "structure_is_from": "the Materials Project"}, {"formula": "Y3Pt", "space_group": "Pnma", "share_of_atoms": 0.5, "formation_energy_eV_per_atom": -0.756, "structure_is_from": "the Materials Project"}], "energy_above_that_mixture_meV_per_atom": 40}, "notes_on_the_results": {"notes": ["The relaxed crystal is itself among the listed phases, one from Alexandria.", "In its magnetic order, a distortion strains the crystal by up to 1.0%, which is averaged out in the structure that is given."]}, "run_times": {"relaxation_and_ground_state": ["The learned potential PET-OMat, first guess at the structure, which DFT may not use (16 atoms): 11 s on 4 vCPUs (AMD EPYC).", "r²SCAN single point, 2 runs (16 atoms): 17 s (147 k-points, light settings) and 32 s (32 k-points, spin-polarised) on 4 vCPUs (AMD EPYC).", "r²SCAN single point, 13 runs (spin-polarised): from 8 s (16 atoms, 147 k-points, light settings) to 2.7 min (32 atoms, 128 k-points) on 16 vCPUs, summing to 8.6 min.", "r²SCAN relaxation, 2 runs (spin-polarised, 6 steps): 39 s (16 atoms, 147 k-points) and 1.8 min (32 atoms, 60 k-points) on 16 vCPUs (AMD EPYC).", "r²SCAN single point (32 atoms, 64 k-points, spin-polarised, light settings): 3.8 min on 16 vCPUs (AMD EPYC).", "r²SCAN single point with band energies (32 atoms, 128 k-points, bands at 76 k-points, spin-polarised): 3.1 min on 16 vCPUs (AMD EPYC).", "r²SCAN single point with density of states (32 atoms, 36 k-points, 288-point k-mesh for the density of states, spin-polarised): 1.7 min on 16 vCPUs (AMD EPYC).", "r²SCAN+SOC single point with density of states (32 atoms, 36 k-points, 288-point k-mesh for the density of states): 5.6 min on 16 vCPUs (AMD EPYC).", "Together these used 6.8 vCPU-hours."]}}